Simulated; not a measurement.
{"formula": "Ca2MgGa2", "space_group": "C2/m", "property": "relaxed structure and formation energy", "method": {"name": "r²SCAN", "program": "dft", "known_error": "On alloys and other crystals with few anions or none in our tests, it missed measured formation enthalpies by 0.05 eV per atom and volumes by 1.5% on average. Its competing phases and elements may have used any of our builds. Put on one zero, their energies agreed within 0.13 meV per atom in nine of ten, but about one magnetic run in fifty ended in another state."}, "notes": ["A learned potential took the relaxation's first steps, and DFT finished it. No distortion of lower symmetry was looked for, except any that an order of spins or orbitals brings, so the crystal may be unstable against one.", "The hull is built from a list of measured and predicted phases of these elements, in the same method. Most of those were relaxed by a learned potential and then loosely by DFT, which in a few left the potential's cell as it was.", "The states at the Fermi level are averaged over about 0.1 eV.", "A label such as Ca1 counts that element's sites, in the structure's order.", "The formation energy is relative to fcc Ca, hcp Mg and α-Ga.", "Our list of phases has no other structure of this formula, so none was compared."], "structure": {"cell": {"a": 11.657, "b": 4.514, "c": 10.967, "beta": 118.7}, "sites": [["Ca", "4i", 0.0094, 0, 0.1819], ["Ca", "4i", 0.1834, 0, 0.6038], ["Mg", "4i", 0.2777, 0, 0.1263], ["Ga", "4i", 0.3757, 0, 0.932], ["Ga", "4i", 0.4839, 0, 0.6092]], "relaxed_in": "r²SCAN", "before_relaxation": {"source": "a calculated one from the Alexandria database", "space_group": "C2/m", "cell": {"a": 11.775, "b": 4.517, "c": 10.998, "beta": 118.53}, "sites": [["Ca", "4i", 0.0097, 0, 0.1813], ["Ca", "4i", 0.1842, 0, 0.6038], ["Mg", "4i", 0.278, 0, 0.1266], ["Ga", "4i", 0.3755, 0, 0.9315], ["Ga", "4i", 0.4825, 0, 0.6113]]}}, "values": {"formation_energy_eV_per_atom": -0.428, "energy_above_hull_meV_per_atom": 23, "cohesive_energy_eV_per_atom": 2.74, "band_gap_eV": 0.0, "states_at_fermi_level_per_eV_per_atom": 0.66, "unenhanced_sommerfeld_coefficient_mJ_per_K2_per_mol_of_atoms": 1.56, "density_g_per_cm3": 3.2, "volume_Å3_per_atom": 25.31, "magnetic_order": "none", "dimensions_of_bonding": 3, "is_polar": false, "nearest_neighbours_Å": {"Ga–Ga": 2.54, "Mg–Ga": 2.76, "Ca–Ga": 3.16}, "neighbours": {"Ca1": "6 Ga (2 at 3.17, 2 at 3.19 and 2 at 3.31 Å), 4 Mg (2 at 3.34, 1 at 3.43 and 1 at 3.46 Å) and 5 Ca at 3.89 to 4.06 Å [1 more Ga at 4.04 Å]", "Ca2": "6 Ga at 3.16 to 3.47 Å, 2 Mg at 3.57 Å and 7 Ca at 3.76 to 4.06 Å", "Mg": "4 Ga (2 at 2.76, 1 at 2.86 and 1 at 2.90 Å), 6 Ca at 3.34 to 3.57 Å and 2 Mg at 3.39 Å", "Ga1": "1 Ga at 2.54 Å, 3 Mg (2 at 2.76 and 1 at 2.86 Å) and 5 Ca (2 at 3.17, 1 at 3.20 and 2 at 3.31 Å)", "Ga2": "1 Ga at 2.60 Å, 1 Mg at 2.90 Å and 7 Ca at 3.16 to 3.47 Å"}, "lowest_mixture_of_other_formulas": [{"formula": "CaMgGa", "space_group": "P-62m", "share_of_atoms": 0.6, "formation_energy_eV_per_atom": -0.395, "structure_is_from": "Alexandria"}, {"formula": "CaGa", "space_group": "Cmcm", "share_of_atoms": 0.4, "formation_energy_eV_per_atom": -0.534, "structure_is_from": "the Materials Project"}], "energy_above_that_mixture_meV_per_atom": 23}, "notes_on_the_results": {"notes": ["The relaxed crystal is itself among the listed phases, one from Alexandria.", "No moments survive from a start with parallel spins."]}, "run_times": {"relaxation_and_ground_state": ["The learned potential PET-MAD, first guess at the structure, which DFT may not use (10 atoms): 15 s on 4 vCPUs (AMD EPYC).", "r²SCAN single point, 2 runs (10 atoms): 11 s (144 k-points, light settings) and 31 s (40 k-points, spin-polarised) on 4 vCPUs (AMD EPYC).", "r²SCAN single point, 2 runs (10 atoms): 8 s (144 k-points, spin-polarised, light settings) and 11 s (432 k-points) on 16 vCPUs (AMD EPYC).", "r²SCAN relaxation (10 atoms, 192 k-points, 7 steps): 19 s on 16 vCPUs (AMD EPYC).", "r²SCAN single point with band energies (10 atoms, 200 k-points, bands at 270 k-points): 15 s on 16 vCPUs (AMD EPYC).", "Together these used 18 vCPU-minutes."]}}